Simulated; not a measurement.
{"formula": "GeSe2", "space_group": "P2_1/c", "property": "point defect", "of": {"defect": "Se vacancy", "site": ["Se", "4e", 0.174, 0.0223, 0.1927]}, "method": {"name": "HSE06 supercell at one k-point, with the atoms relaxed from where r²SCAN+rVV10 left them after a search in PBEsol, and corrected for its size, with r²SCAN+rVV10's changes of energy in a larger supercell of 192 atoms", "program": "VASP 6.6.1, with our DFT code for the band gap and the permittivities, and pydefect 0.10.1 for the correction", "known_error": "Seven anion vacancies' levels were 0.5 eV from measured ones on average; those tests had no larger supercell and no relaxation in the hybrid."}, "notes": ["Only the nearest neighbours are listed, so longer bonds may be left out. An element's sites are numbered in the order in which the structure lists them.", "The remaining notes are on the crystal's structure and ground state.", "A real form can lie above another if it is made at high pressure or temperature. DFT can also misrank two forms, as r²SCAN puts rutile above anatase, and hcp Co above bcc.", "The gap in r²SCAN+rVV10 is typically 20 to 30% too narrow, by our tests."], "caution": "Some of these results are doubtful; see the notes after them.", "structure": {"cell": {"a": 7.035, "b": 16.937, "c": 11.844, "beta": 90.84}, "sites": [["Ge", "4e", 0.1708, 0.1492, 0.2772], ["Ge", "4e", 0.1592, 0.5005, 0.2994], ["Ge", "4e", 0.342, 0.1537, 0.7216], ["Ge", "4e", 0.326, 0.6903, 0.2269], ["Se", "4e", 0.0824, 0.6605, 0.0948], ["Se", "4e", 0.1585, 0.2449, 0.1334], ["Se", "4e", 0.174, 0.0223, 0.1927], ["Se", "4e", 0.2296, 0.116, 0.9019], ["Se", "4e", 0.2774, 0.0358, 0.6195], ["Se", "4e", 0.326, 0.6775, 0.791], ["Se", "4e", 0.3278, 0.6071, 0.3863], ["Se", "4e", 0.4259, 0.1705, 0.4034]], "relaxed_in": "r²SCAN+rVV10", "starting_structure": "a calculated one from the Materials Project"}, "values": {"host_band_gap_eV": 2.52, "stable_charges": [2, 0, -1, -2], "further_charges_may_be_stable": true, "transition_levels": [{"charges": "+2/0", "above_valence_band_eV": 0.36, "below_conduction_band_eV": 2.16}, {"charges": "0/-1", "above_valence_band_eV": 2.1, "below_conduction_band_eV": 0.42}, {"charges": "-1/-2", "above_valence_band_eV": 2.13, "below_conduction_band_eV": 0.38}], "capture_of_a_carrier": {"charge_before": -1, "captures": "hole", "zero_phonon_line_eV": 2.1, "relaxation_energy_eV": 0.66, "mean_phonon_energy_meV": 17, "huang_rhys_factor": 39.4, "classical_barrier_to_nonradiative_capture_eV": 0.8, "emission_peak_if_radiative_eV": 1.44, "emission_width_at_300_K_eV": 0.44}}, "ground_state": {"method": "r²SCAN+rVV10", "program": "our DFT code", "energy_above_hull_meV_per_atom": 9, "magnetic_order": "none"}, "notes_on_the_results": {"notes": ["Charges from +2 to −2 were calculated, in a supercell of 96 atoms whose images lie 13.7 Å apart. There, at one mean-value k-point, away from Γ, VASP relaxed 40 defect structures with PBEsol, and then, with r²SCAN+rVV10, the best at each charge that the defect held. A relaxation stops, often at its first step in the second functional, once it is predicted to gain under 4 meV more in the first or 8 meV in the second, and that gain is counted. One that runs out of steps may have up to 50 meV left. The size correction (after Kumagai and Oba) uses a static permittivity of 5.4 to 9.5 by axis. Each of three sites of Se had its own search through the charges. The numbers here are for the site Se3, on which the defect costs least in r²SCAN+rVV10, to within 0.1 eV, in mid-gap. Of the eight sites that Se has, only three were calculated.", "VASP then relaxed the perfect cell and five of the defect's structures in HSE06, on the same lattice but without dispersion forces. The perfect cell's atoms moved by up to 0.03 Å, which gained 0.13 eV, and the defect's structures were given the same moves beforehand. The valence-band top is the perfect cell's highest level, moved by r²SCAN's step from its k-point to the true top. The gap of 2.52 eV is HSE06's by our DFT code on r²SCAN's structure, plus the 0.08 eV by which relaxing widened it at the cell's k-point.", "With r²SCAN+rVV10, VASP also relaxed the states that are stable or nearly so in a larger supercell, of 192 atoms whose images lie 18.3 Å apart, and corrected them likewise. That changed their energies by −0.07 eV at +2, −0.05 eV at +1, −0.01 eV at 0, −0.05 eV at −1 and −0.08 eV at −2. HSE06 wasn't run in that cell, and its energies at those charges are given the same changes.", "As the Fermi level rises through the gap, the defect's charge goes from +2 to 0, then −1, then −2. (+2/0) lies 0.36 eV above the valence-band top and 2.16 eV below the conduction-band bottom. It takes more than one electron at once (negative U), and there the charge +1 lies 0.62 eV higher. (0/−1) lies 2.10 eV above the valence-band top and 0.42 eV below the conduction-band bottom. (−1/−2) lies 2.13 eV above the valence-band top and 0.38 eV below the conduction-band bottom.", "Counting from the valence-band top, the study from r²SCAN+rVV10's energies, in HSE06's gap of 2.44 eV on r²SCAN's structure, has (+2/0) at 0.30 eV; (0/−1) at 1.82 eV; (−1/−2) at 1.98 eV.", "At a charge of +2, one Ge atom nearby moves 1.6 Å away from the site, and then has 4 Se at 2.32 to 2.56 Å, while one other Ge atom moves 0.9 Å away from the site. At a charge of 0, its 2 nearest Ge (at first 2.36 Å away) move about 0.2 Å inwards. At a charge of −1, with one unpaired electron and 89% of the atoms' spin on two Ge and five Se, its 2 nearest Ge (at first 2.36 Å away) move about 0.35 Å inwards. At a charge of −2, its 2 nearest Ge (at first 2.36 Å away) move about 0.4 Å inwards.", "The defect's own relaxation in HSE06 gained 0.03 eV at +2, 0.06 eV at +1, 0.02 eV at 0, 0.02 eV at −1 and 0.01 eV at −2.", "At a charge of −1 the defect can capture a hole from the valence-band top, which frees 2.10 eV. The atoms then move, by 11.8 amu^½ Å in mass-weighted distance, and give 0.66 eV to phonons, so the emission peaks at 1.44 eV. Of that relaxation, 0.05 eV is the correction for the cell's size, mostly for the ions' polarisation beyond it. The motion and its forces are only those within the cell. By the forces that set off that motion, the phonons' mean energy is 17 meV, and so the Huang–Rhys factor is 39. That makes the band 0.25 eV wide at half its height in the cold, and 0.44 eV at 300 K. The two states' parabolas cross 0.80 eV up, which is the classical barrier to capture without light. Any error in HSE06's gap passes into these energies. Stiff modes rule the phonons' mean energy, so the Huang–Rhys factor is a lower bound. In our one test, HSE06 put the emission of C in GaN 0.6 eV too low.", "The levels on the other sites are only for information, and are from r²SCAN+rVV10's energies in the first supercell, counted from HSE06's valence-band top. On Se4 it costs 0.41 eV more in mid-gap, and has (+2/+1) at 0.17 eV; (+1/0) at 0.60 eV; (0/−1) at 1.60 eV; (−1/−2) at 1.89 eV. On Se8 it costs 0.18 eV more in mid-gap, and has (0/−1) at 1.55 eV; (−1/−2) at 2.07 eV. Another site is within 0.1 eV of the cheapest somewhere in the gap, and its donor, acceptor and deepest levels may differ from the reported site's by over 0.25 eV, so the real crystal may have both sites' levels.", "The charge −1 is stable by only 0.01 eV, which is within this method's error, so it may not be stable at all. HSE06 often makes so wide a gap too narrow, by a few tenths of an eV or, in the widest, by over 2 eV, so levels may lie further from one edge or both than is given, and one just inside the true gap may be missed.", "The remaining notes are on the crystal's structure and ground state.", "The crystal lies 9 meV per atom above another structure of this formula, one from the Materials Project in space group I-42d, whose strongest bonds, judged by their lengths, form a three-dimensional network."]}, "run_times": {"this_property": ["Our DFT code, r²SCAN single point (48 atoms, 8 k-points): 43 s on 4 vCPUs (AMD EPYC 9R45).", "Our DFT code, r²SCAN single point (48 atoms, 36 k-points): 36 s on 16 vCPUs (AMD EPYC).", "Our DFT code, r²SCAN single point with band energies, 4 runs (48 atoms): from 37 s (8 k-points, bands at 10 k-points) to 62 s (8 k-points, bands at 27 k-points) on 16 vCPUs (Intel Xeon), summing to 3.1 min.", "Our DFT code, HSE06 single point with band energies (48 atoms, 4 k-points, bands at 2 k-points): 50 min on 32 vCPUs (AMD EPYC).", "Our DFT code, r²SCAN DFPT Γ-point phonons, permittivity and Born charges with their ground state (48 atoms, 12 k-points, 30-point k-mesh for the density and further k-points of its own for the field's response): 30 min on 16 vCPUs (Intel Xeon).", "pydefect, finite-size charge corrections, 48 runs: 2 to 3 s each on 4 vCPUs, summing to 1.9 min.", "Its runs, timed or not, include those on the perfect crystal, and the semilocal search for the defect's structures."]}}